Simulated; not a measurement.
{"material": "amorphous SiO₂/largely crystalline HfO₂ with an oxide layer of 75% Zr and 25% Gd", "family": "dipole layers between amorphous silica and largely crystalline hafnia", "design": {"dopant": "Gd", "codopant": "Zr", "share": 75}, "added_cations_1e14_per_cm2": {"Gd": 1.81, "Zr": 5.44}, "method": "Learned potentials made this structure. NEP89 quenched the two films, and PET-MAD relaxed them, and then, with every mass set to 25 u, melted the middle of the stack at 5000 K, held it at 3200 K for 4.5 ps, cooled it to 1400 K in 9 ps and then to 100 K, and relaxed it. r²SCAN in VASP at 420 eV (PAW, Γ point, dipole correction) then relaxed it for up to 12 steps, towards 0.12 eV/Å. Atoms tagged 0 stayed where the potentials put them, and those tagged 2 moved as one body. A threshold shift is the vacuum step of a blank, which is the same stack with a layer of HfO₂, less this stack's. The learned potential is poor for open 4f shells, so it melted Y in place of Gd, and only the DFT relaxation tells the two apart. There Gd is trivalent, with its 4f electrons held in the core, so their levels are left out of the gap. Our DFT code has no PAW file of Eu, Gd or Yb with 4f in the core, so VASP calculated these cells. The undoped ones are our DFT code's.", "check_against_measurements": "This method missed its check: for six elements, differences between mean shifts were 0.32 V off, where 0.25 was allowed and predicting no change gives 0.44. That supports a large change's direction, and not its size. The other quantities are unchecked. Measured with Gd alone, in other stacks: about −0.35 V from a cap of unknown dose, though +0.11 V without the gate's silicon overlayer (Caraveo-Frescas et al., Applied Physics Letters, 2012). No measured shift was compared for Zr.", "limits": "There is no silicon channel, gate metal or fixed charge, and the layer was put at the interface by hand. The potentials have no explicit long-range electrostatics. PET-MAD's energies favour large dipoles more than r²SCAN's do, so it probably exaggerates differences between layers. The slab's free faces can set its gap. The melt's height is fixed by an assumed volume for each oxide, which the added thickness mostly repeats.", "note": "This is one small glass. Its step scatters from glass to glass by 0.6 to 1.2 V, depending on the layer, so only the mean of many is a prediction. A state's shares are of its weight inside VASP's PAW spheres, and another division would give other shares.", "zero_of_the_shifts": "The blank only adds HfO₂ to HfO₂, which should shift nothing, yet its vacuum step lies 0.26 ± 0.05 V from that of the stack with no layer, for an unknown cause. So the zero of these shifts is unsure by about that much, and those from the blank were mostly more negative than the measured ones. This layer's mean shift is negative from the blank and positive from the stack with no layer, so the calculation doesn't show which way it moves a threshold.", "threshold_shift_of_all_cells_V": {"mean": -0.094, "standard_error": 0.072, "cells": 128, "mean_from_the_stack_with_no_layer": 0.171}, "r2SCAN": {"vacuum_step_hafnia_less_silica_eV": -1.804, "slab_gap_eV": 4.305, "highest_filled_state_shares": {"Si": 0.0, "O": 0.95, "Hf": 0.02, "Gd": 0.01, "Zr": 0.02}, "lowest_empty_state_shares": {"Si": 0.0, "O": 0.15, "Hf": 0.84, "Gd": 0.0, "Zr": 0.0}, "threshold_shift_V": 0.537, "largest_force_left_eV_per_angstrom": 0.491, "dopants": {"Gd": {"effective_coordination_number": 6.41, "oxygen_bond_angstrom": 2.313, "share_of_its_oxygens_on_Si": 0.5, "share_of_its_oxygens_on_Hf": 0.43}, "Zr": {"effective_coordination_number": 5.44, "oxygen_bond_angstrom": 2.086, "share_of_its_oxygens_on_Si": 0.41, "share_of_its_oxygens_on_Hf": 0.62}}, "Si_O_Si_bridges": 41, "oxygens_on_one_Si": 14, "O_O_bonds": 0}, "structure_from_the_learned_potentials": {"cell_angstrom": [10.5, 10.5, 29.0], "elements": "Si O Si O O O O O O Si O O Si O O O Si O O O Si O O O Si O O O O O Si O Si Si Si Si Si Si O O O O O Si Si O O O Si O O Si O Si Si O O Si O Si O O O O Si O O O O O Si O O O O Hf O O O O Hf O O Hf O Hf Hf O O O O O Hf O Hf O Hf O Hf Hf Hf O Hf O Hf O Hf O Hf O O Hf O O Hf O Hf O O O O O O Hf Hf Hf Hf O O O O Hf O O O O O O O O O Hf O O Gd Zr Zr O O Gd Zr O O O O O O O Zr O Zr O O O Zr O O", "tags": "11010110011110111000000011111010111100011100100100101001100110111001000112222112122212121111211211121212221122211211221112111221122222221111221211111111111111111111111", "positions_angstrom": [[1.213, 9.1, 14.694], [6.478, 8.624, 14.286], [9.562, 9.841, 6.476], [8.503, 10.456, 12.194], [8.583, 8.67, 5.867], [10.224, 5.575, 12.148], [2.219, 1.423, 11.879], [3.155, 3.699, 8.031], [9.185, 4.072, 5.771], [4.043, 5.887, 11.227], [4.649, 9.366, 9.56], [0.064, 0.703, 10.698], [7.981, 8.244, 9.632], [2.905, 9.26, 7.763], [2.335, 8.616, 10.513], [6.291, 3.283, 10.244], [3.059, 9.541, 9.335], [1.441, 1.63, 7.466], [7.373, 2.01, 5.95], [2.531, 6.176, 7.48], [7.741, 3.559, 6.402], [5.068, 5.57, 7.76], [2.299, 7.861, 5.54], [6.284, 1.317, 8.222], [1.488, 1.359, 10.456], [1.325, 2.816, 9.759], [9.013, 9.475, 9.739], [5.133, 6.943, 10.665], [8.132, 7.245, 15.978], [8.574, 0.166, 7.492], [5.275, 8.547, 10.801], [7.752, 3.458, 8.057], [2.849, 8.337, 12.052], [7.129, 2.404, 9.159], [6.459, 4.056, 11.671], [5.283, 1.541, 16.466], [7.122, 0.737, 6.965], [2.515, 6.272, 5.863], [0.587, 4.054, 7.486], [9.479, 9.486, 17.713], [6.597, 3.076, 12.942], [3.317, 5.386, 9.895], [2.121, 0.061, 5.562], [1.067, 1.28, 5.897], [8.829, 6.25, 11.687], [4.037, 5.784, 5.386], [10.129, 0.573, 5.563], [2.528, 0.524, 9.568], [3.575, 5.255, 8.315], [0.416, 9.106, 6.987], [4.959, 4.747, 11.98], [7.108, 8.424, 6.566], [7.632, 5.14, 11.664], [5.492, 5.781, 6.2], [1.964, 9.177, 6.437], [6.854, 8.758, 10.72], [4.37, 8.969, 12.112], [1.657, 3.068, 8.202], [7.347, 8.009, 8.126], [2.037, 2.533, 13.012], [8.719, 6.908, 10.179], [6.373, 9.893, 6.407], [1.817, 8.067, 15.764], [1.447, 0.113, 15.31], [9.009, 0.299, 10.691], [0.985, 2.749, 5.188], [1.237, 5.369, 5.315], [8.194, 1.555, 10.038], [6.233, 7.219, 5.934], [6.572, 4.59, 5.874], [0.334, 4.105, 5.885], [8.589, 7.46, 12.743], [9.617, 6.877, 18.109], [2.395, 8.22, 21.991], [0.632, 3.286, 23.806], [4.144, 7.106, 22.278], [5.89, 5.7, 21.792], [0.596, 1.655, 20.092], [4.165, 1.532, 20.218], [7.648, 0.479, 23.743], [8.843, 5.364, 16.289], [4.14, 3.29, 23.805], [0.639, 0.477, 23.749], [4.138, 1.855, 22.28], [7.595, 1.607, 20.109], [0.644, 7.103, 22.285], [9.434, 5.548, 19.708], [7.636, 3.289, 23.802], [7.506, 9.611, 19.463], [9.446, 4.266, 18.022], [0.422, 9.605, 20.025], [9.05, 4.351, 14.488], [9.387, 4.439, 23.38], [6.132, 1.656, 15.126], [7.746, 7.982, 18.106], [2.383, 0.443, 21.795], [9.237, 0.243, 19.657], [5.698, 3.797, 18.815], [5.754, 0.338, 19.673], [2.386, 4.438, 23.38], [2.424, 0.468, 19.627], [5.888, 2.971, 21.985], [0.594, 8.359, 18.53], [4.137, 5.73, 23.746], [0.634, 1.853, 22.278], [4.151, 8.538, 23.806], [10.068, 0.487, 16.296], [0.661, 6.937, 20.155], [5.889, 4.44, 23.374], [7.644, 8.539, 23.804], [5.895, 8.223, 21.983], [2.268, 5.71, 19.638], [2.508, 4.74, 14.959], [9.387, 5.699, 21.799], [6.068, 5.516, 19.618], [2.358, 4.05, 12.579], [9.397, 9.691, 23.375], [9.398, 8.221, 21.991], [7.63, 3.527, 16.445], [6.092, 5.311, 14.775], [4.155, 9.675, 19.321], [0.649, 8.536, 23.812], [7.824, 4.363, 20.016], [2.2, 6.055, 16.356], [0.622, 2.987, 18.477], [7.64, 1.855, 22.274], [5.897, 9.688, 23.375], [7.706, 6.97, 20.068], [1.84, 9.885, 17.935], [5.892, 0.446, 21.792], [7.635, 5.731, 23.752], [7.644, 7.106, 22.279], [4.141, 0.479, 23.748], [2.385, 2.967, 21.994], [9.393, 0.446, 21.788], [2.381, 5.695, 21.796], [6.928, 6.056, 17.815], [3.047, 6.71, 12.233], [4.187, 6.315, 20.002], [2.006, 4.663, 17.883], [0.638, 5.728, 23.756], [2.396, 9.688, 23.38], [6.023, 8.531, 17.268], [9.386, 2.973, 21.986], [4.462, 3.967, 14.258], [0.567, 4.717, 13.76], [2.561, 1.739, 16.131], [2.386, 1.956, 18.259], [3.103, 2.1, 14.169], [3.779, 8.788, 17.302], [6.084, 7.102, 15.554], [4.304, 2.863, 16.372], [9.374, 1.565, 18.104], [8.71, 0.934, 15.011], [4.135, 0.35, 16.427], [0.637, 4.385, 19.994], [0.529, 2.702, 13.613], [0.255, 5.762, 15.648], [7.792, 2.706, 14.602], [1.854, 8.879, 13.207], [8.272, 9.12, 13.686], [6.147, 1.317, 17.849], [2.278, 7.217, 18.222], [4.107, 6.852, 16.177], [7.495, 3.035, 18.47], [0.601, 2.274, 16.444], [10.082, 9.17, 14.781]]}, "structure_after_r2SCAN": {"cell_angstrom": [10.5, 10.5, 29.0], "elements": "Si O Si O O O O O O Si O O Si O O O Si O O O Si O O O Si O O O O O Si O Si Si Si Si Si Si O O O O O Si Si O O O Si O O Si O Si Si O O Si O Si O O O O Si O O O O O Si O O O O Hf O O O O Hf O O Hf O Hf Hf O O O O O Hf O Hf O Hf O Hf Hf Hf O Hf O Hf O Hf O Hf O O Hf O O Hf O Hf O O O O O O Hf Hf Hf Hf O O O O Hf O O O O O O O O O Hf O O Gd Zr Zr O O Gd Zr O O O O O O O Zr O Zr O O O Zr O O", "tags": "11010110011110111000000011111010111100011100100100101001100110111001000112222112122212121111211211121212221122211211221112111221122222221111221211111111111111111111111", "positions_angstrom": [[1.376, 9.46, 14.652], [6.703, 8.636, 14.124], [9.562, 9.841, 6.476], [8.556, 10.458, 12.198], [8.583, 8.67, 5.867], [10.595, 5.658, 11.739], [2.265, 1.575, 11.922], [3.155, 3.699, 8.031], [9.185, 4.072, 5.771], [3.915, 5.788, 11.257], [4.689, 9.453, 9.591], [0.098, 0.744, 10.742], [8.035, 8.265, 9.587], [2.905, 9.26, 7.763], [2.35, 8.702, 10.505], [6.283, 3.389, 10.15], [3.095, 9.612, 9.324], [1.441, 1.63, 7.466], [7.373, 2.01, 5.95], [2.531, 6.176, 7.48], [7.741, 3.559, 6.402], [5.068, 5.57, 7.76], [2.299, 7.861, 5.54], [6.284, 1.317, 8.222], [1.516, 1.426, 10.501], [1.315, 2.853, 9.764], [8.937, 9.588, 9.723], [4.843, 6.966, 10.552], [8.702, 7.683, 15.57], [8.574, 0.166, 7.492], [5.271, 8.495, 10.766], [7.752, 3.458, 8.057], [2.872, 8.372, 12.018], [7.125, 2.419, 9.15], [6.645, 4.261, 11.476], [5.812, 2.068, 16.37], [7.122, 0.737, 6.965], [2.515, 6.272, 5.863], [0.587, 4.054, 7.486], [10.063, 10.067, 17.477], [6.908, 3.331, 12.754], [3.261, 5.28, 9.89], [2.121, 0.061, 5.562], [1.067, 1.28, 5.897], [9.156, 6.309, 11.412], [4.037, 5.784, 5.386], [10.129, 0.573, 5.563], [2.559, 0.59, 9.604], [3.575, 5.255, 8.315], [0.416, 9.106, 6.987], [5.208, 4.973, 11.927], [7.108, 8.424, 6.566], [7.898, 5.257, 11.388], [5.492, 5.781, 6.2], [1.964, 9.177, 6.437], [6.87, 8.523, 10.724], [4.413, 8.918, 12.122], [1.657, 3.068, 8.202], [7.347, 8.009, 8.126], [2.377, 2.8, 12.941], [8.994, 7.009, 9.947], [6.373, 9.893, 6.407], [1.942, 8.528, 15.868], [1.746, 0.495, 15.085], [9.028, 0.37, 10.709], [0.985, 2.749, 5.188], [1.237, 5.369, 5.315], [8.192, 1.628, 10.08], [6.233, 7.219, 5.934], [6.572, 4.59, 5.874], [0.334, 4.105, 5.885], [8.972, 7.479, 12.533], [10.257, 7.452, 17.824], [3.049, 8.79, 21.751], [1.286, 3.856, 23.566], [4.798, 7.676, 22.038], [6.543, 6.27, 21.552], [1.188, 2.215, 19.89], [4.819, 2.09, 19.998], [8.302, 1.049, 23.503], [9.508, 5.898, 16.079], [4.794, 3.86, 23.564], [1.292, 1.047, 23.509], [4.792, 2.425, 22.039], [8.245, 2.159, 19.917], [1.298, 7.673, 22.044], [10.111, 6.132, 19.475], [8.29, 3.859, 23.562], [8.158, 10.177, 19.249], [10.147, 4.843, 17.844], [1.144, 10.191, 19.632], [9.56, 5.027, 14.234], [10.04, 5.009, 23.139], [6.588, 2.398, 15.038], [8.419, 8.58, 17.908], [3.036, 1.013, 21.554], [9.906, 0.803, 19.432], [6.338, 4.402, 18.574], [6.411, 0.901, 19.497], [3.04, 5.008, 23.139], [3.074, 0.996, 19.431], [6.542, 3.541, 21.744], [1.268, 8.922, 18.109], [4.79, 6.3, 23.505], [1.288, 2.423, 22.037], [4.804, 9.108, 23.566], [10.435, 1.151, 16.033], [1.287, 7.521, 19.892], [6.543, 5.01, 23.133], [8.297, 9.109, 23.564], [6.548, 8.793, 21.742], [2.9, 6.285, 19.419], [3.136, 5.368, 14.606], [10.041, 6.269, 21.558], [6.728, 6.086, 19.388], [2.862, 4.229, 12.309], [10.051, 10.261, 23.135], [10.051, 8.791, 21.75], [8.332, 4.144, 16.325], [6.693, 5.417, 14.698], [4.816, 10.218, 19.198], [1.302, 9.106, 23.571], [8.477, 4.964, 19.786], [2.747, 6.497, 16.122], [1.264, 3.547, 18.292], [8.293, 2.425, 22.033], [6.551, 10.258, 23.134], [8.368, 7.546, 19.811], [2.609, 10.544, 17.598], [6.545, 1.016, 21.552], [8.289, 6.301, 23.511], [8.298, 7.676, 22.038], [4.794, 1.049, 23.507], [3.039, 3.537, 21.754], [10.046, 1.016, 21.548], [3.034, 6.265, 21.556], [7.584, 6.614, 17.552], [2.884, 6.719, 12.2], [4.841, 6.892, 19.762], [2.606, 5.206, 17.678], [1.292, 6.298, 23.516], [3.049, 10.258, 23.139], [6.719, 8.993, 17.064], [10.04, 3.543, 21.746], [4.944, 4.1, 14.156], [1.132, 5.237, 13.43], [3.062, 1.824, 16.147], [2.998, 2.51, 18.158], [3.404, 2.385, 14.134], [4.538, 9.227, 17.201], [6.598, 7.215, 15.517], [4.638, 3.209, 16.322], [9.928, 2.137, 17.912], [9.182, 1.816, 14.826], [4.887, 0.721, 16.251], [1.3, 4.958, 19.806], [0.943, 3.261, 13.551], [0.875, 6.177, 15.374], [8.195, 3.506, 14.37], [1.941, 8.934, 13.222], [8.546, 9.021, 13.602], [6.762, 1.892, 17.698], [2.924, 7.754, 18.024], [4.636, 7.295, 16.021], [8.158, 3.603, 18.276], [1.226, 2.717, 16.32], [10.269, 9.695, 14.672]]}, "run_times": ["melt and quench of 2 cells with the learned potential PET-MAD, 64 runs (167 atoms): 2,199 to 8,080 s each on 4 vCPUs (AMD EPYC, Intel Xeon).", "r²SCAN relaxation in VASP, 128 runs (167 atoms): 835 to 5,429 s each on 16 vCPUs (AMD EPYC, Intel Xeon).", "HSE06 single point in VASP, 4 runs (167 atoms): 1,705 to 3,071 s each on 16 vCPUs (AMD EPYC, Intel Xeon)."]}